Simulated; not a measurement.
{"formula": "Y2Co5Zn5", "space_group": "Pmmm", "property": "relaxed structure and formation energy", "method": {"name": "r²SCAN", "program": "dft", "known_error": "On magnetic metals in our tests, it missed measured formation enthalpies by 0.08 eV per atom and volumes by 2% on average. Its competing phases and elements may have used any of our builds. Put on one zero, their energies agreed within 0.13 meV per atom in nine of ten, but about one magnetic run in fifty ended in another state."}, "notes": ["A learned potential took the relaxation's first steps, and DFT finished it. No distortion of lower symmetry was looked for, except any that an order of spins or orbitals brings, so the crystal may be unstable against one.", "The hull is built from a list of measured and predicted phases of these elements, in the same method. Most of those were relaxed by a learned potential and then loosely by DFT, which in a few left the potential's cell as it was.", "In our tests the cohesive energies of 22 transition metals missed by 0.4 eV per atom on average, and a compound carries its elements' errors in proportion.", "The states at the Fermi level are averaged over about 0.1 eV.", "A label such as Y1 counts that element's sites, in the structure's order.", "The formation energy is relative to hcp Y (ferromagnetic in r²SCAN, unlike the real metal; the moments lower that metal by about 40 meV per Y atom), ferromagnetic fcc Co (lower in r²SCAN than its usual form) and hcp Zn.", "Our list of phases has no other structure of this formula, so none was compared.", "r²SCAN puts the magnetic metals Cr, Fe and Co too low in energy beside many of their compounds, so one that has been made can seem unstable, most of all where that element is among its competing phases. In our tests, the formation energies of CoSb, Co₂P, Zr₂Co, HfCo₂, FeGe, FeSi and Cr₃Si lay about 0.1 to 0.2 eV per atom above measured ones, but those of Pt's alloys with Cr or Fe (CrPt₃, FePt, FePt₃ and Fe₃Pt) lay about as far below.", "r²SCAN can give a metal moments that are too large, or that the real one lacks, and can choose the wrong order."], "caution": "Some of these results are doubtful; see the notes after them.", "values": {"formation_energy_eV_per_atom": -0.174, "energy_above_hull_meV_per_atom": 74, "cohesive_energy_eV_per_atom": 3.44, "band_gap_eV": 0.0, "states_at_fermi_level_per_eV_per_atom": 0.51, "unenhanced_sommerfeld_coefficient_mJ_per_K2_per_mol_of_atoms": 1.21, "density_g_per_cm3": 7.37, "volume_Å3_per_atom": 15.01, "magnetic_order": "ferromagnetic", "kind_of_order_is_decided_in_this_method": false, "net_moment_μB_per_formula_unit": 6.73, "dimensions_of_bonding": 3, "is_polar": false, "nearest_neighbours_Å": {"Co–Co": 2.47, "Co–Zn": 2.48, "Zn–Zn": 2.59, "Y–Zn": 2.85}, "neighbours": {"Y1": "10 Zn (2 at 2.92, 4 at 2.94 and 4 at 3.21 Å) and 8 Co at 3.31 Å", "Y2": "6 Zn (2 at 2.85 and 4 at 2.90 Å) and 12 Co (4 at 3.21 and 8 at 3.22 Å)", "Co1": "4 Co at 2.48 Å, 4 Zn at 2.55 Å and 4 Y at 3.21 Å [icosahedron]", "Co2": "3 Co (1 at 2.47 and 2 at 2.48 Å), 5 Zn (2 at 2.48, 2 at 2.50 and 1 at 2.60 Å) and 4 Y (2 at 3.22 and 2 at 3.31 Å) [icosahedron]", "Zn1": "4 Zn at 2.59 Å, 4 Co at 2.60 Å and 4 Y at 3.21 Å [distorted icosahedron]", "Zn2": "6 Co (4 at 2.48 and 2 at 2.55 Å), 3 Zn (2 at 2.81 and 1 at 3.04 Å) and 3 Y (2 at 2.90 and 1 at 2.92 Å)", "Zn3": "4 Co at 2.50 Å, 5 Zn (2 at 2.59, 2 at 2.81 and 1 at 3.17 Å) and 3 Y (1 at 2.85 and 2 at 2.94 Å)"}, "lowest_mixture_of_other_formulas": [{"formula": "Co", "share_of_atoms": 0.417}, {"formula": "YZn3", "space_group": "Pnma", "share_of_atoms": 0.333, "formation_energy_eV_per_atom": -0.407, "structure_is_from": "the Materials Project"}, {"formula": "YZn2", "space_group": "Imma", "share_of_atoms": 0.25, "formation_energy_eV_per_atom": -0.453, "structure_is_by_analogy": true}], "energy_above_that_mixture_meV_per_atom": 74}, "structure": {"cell": {"a": 4.103, "b": 4.946, "c": 8.875}, "sites": [["Y", "1a", 0, 0, 0], ["Y", "1g", 0, 0.5, 0.5], ["Co", "1d", 0.5, 0, 0.5], ["Co", "4v", 0.5, 0.2508, 0.2578], ["Zn", "1f", 0.5, 0.5, 0], ["Zn", "2q", 0, 0, 0.3289], ["Zn", "2r", 0, 0.5, 0.1783]], "relaxed_in": "r²SCAN", "before_relaxation": {"source": "a calculated one from the Alexandria database", "space_group": "Pmmm", "cell": {"a": 4.056, "b": 5.038, "c": 8.921}, "sites": [["Y", "1a", 0, 0, 0], ["Y", "1g", 0, 0.5, 0.5], ["Co", "1d", 0.5, 0, 0.5], ["Co", "4v", 0.5, 0.2537, 0.2597], ["Zn", "1f", 0.5, 0.5, 0], ["Zn", "2q", 0, 0, 0.3311], ["Zn", "2r", 0, 0.5, 0.1767]]}}, "notes_on_the_results": {"notes": ["The magnetic order is undecided, since the lowest states are too close to rank with confidence."]}, "run_times": {"relaxation_and_ground_state": ["The learned potential PET-OMat, first guess at the structure, which DFT may not use (12 atoms): 7 s on 4 vCPUs (AMD EPYC).", "r²SCAN single point, 2 runs (12 atoms): 16 s (48 k-points, spin-polarised) and 22 s (252 k-points, light settings) on 4 vCPUs (Intel Xeon).", "r²SCAN single point, 29 runs (spin-polarised): from 9 s (12 atoms, 252 k-points, light settings) to 80 s (24 atoms, 128 k-points, light settings) on 16 vCPUs, summing to 12 min.", "r²SCAN relaxation, 4 runs (spin-polarised): from 21 s (12 atoms, 210 k-points, 6 steps) to 62 s (24 atoms, 108 k-points, 6 steps) on 16 vCPUs (AMD EPYC), summing to 3.0 min.", "r²SCAN single point with band energies (12 atoms, 504 k-points, bands at 240 k-points, spin-polarised): 21 s on 16 vCPUs (AMD EPYC).", "Together these used 4.2 vCPU-hours."]}}